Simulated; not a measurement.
{"formula": "SrCa2Pd6PtB2", "space_group": "R-3m", "property": "optical response and colour of a metal", "method": {"name": "r²SCAN", "program": "dft", "known_error": "In our tests on 21 metals, its reflectance near 633 nm missed the measured one by 4 percentage points in the median, but by 19 to 28 in copper, TiN and AuAl₂, and in an earlier test by 38 in VN."}, "notes": ["The spectrum is that of independent particles, without local fields or spin–orbit coupling. The free electrons' damping isn't calculated, but taken as 0.1 eV. The transitions between bands are smeared by 0.1 eV, and their lifetimes, which would smooth peaks and dips, are left out.", "A reflectance is a flat surface's at normal incidence, and the colour is that of its mirror reflection in daylight. They and ε are means over polarisations. The film is free-standing and has that mean ε, and the sunlight is AM1.5G. The sphere is far smaller than the wavelength, and a value for a range is a mean over photon energy.", "The lowest plasmon is taken as the first energy at which ε₁ rises through zero with an ε₂ under 2, or under 5 if that zero is sharp. The strongest peak of energy loss can lie far higher. Over 8 eV ε₁ often grazes zero, so the plasmon can be many eV wide, and another zero could have counted. Its energy hasn't been tested against measurement."], "values": {"unscreened_plasma_energy_of_free_electrons_eV": 2.84, "least_unscreened_plasma_energy_over_polarisations_eV": 2.39, "polarisation_of_plasmon_and_onset": "along c", "lowest_plasmon_eV": 10.0, "interband_onset_eV": null, "reflectance_percent": {"450 nm": 50, "550 nm": 58, "633 nm": 57, "650 nm": 58}, "permittivity_at_633_nm": {"ε1": -3.9, "ε2": 17}, "interband_ε2": {"0.5 eV": 50, "0.75 eV": 53, "1 eV": 38, "1.25 eV": 44, "1.5 eV": 25, "2 eV": 17, "3 eV": 8.4, "5 eV": 5.6}, "plasmonic_quality_−ε1/ε2_at_633_nm": 0.23, "colour_CIELAB": {"L*": 80, "a*": -3, "b*": 6, "C*": 7}, "sunlight_absorbed_by_an_opaque_piece_percent": 41, "daylight_through_a_10_nm_film_percent": 27, "width_of_hyperbolic_range_eV": 0.0, "absorption_of_a_small_sphere_in_water_um2_per_um3": {"400 to 700 nm": 22, "700 to 1350 nm": 4.8}, "mean_interband_ε2_from_800_to_2500_nm": 42}, "structure": {"cell": {"a": 5.539, "c": 22.82}, "sites": [["Sr", "3a", 0, 0, 0], ["Ca", "6c", 0, 0, 0.1472], ["Pd", "18h", 0.1652, 0.8348, 0.398], ["Pt", "3b", 0, 0, 0.5], ["B", "6c", 0, 0, 0.3311]], "relaxed_in": "r²SCAN", "starting_structure": "a calculated one from the Open Quantum Materials Database"}, "ground_state": {"method": "r²SCAN", "program": "dft", "energy_above_hull_meV_per_atom": 53, "magnetic_order": "none"}, "notes_on_the_results": {"notes": ["The free electrons' plasma energy is 2.84 eV (2.4 across c and 3.6 along c). The plasmon is given for light polarised along c, where the crystal conducts best. That polarisation's ε₁ first rises through zero at 0.82 eV, but with an ε₂ of 40 that is too damped to count as a plasmon. The lowest zero that is sharp, or has little loss, is the plasmon at 10.00 eV.", "For light polarised along c, the ε₂ of the transitions between bands is already over 1 at 0.3 eV, the lowest energy that is looked at, so no onset is given. A clear window, in which it stays under 1 just above the plasmon, is looked for only where the plasmon lies under 5 eV.", "At 633 nm, depending on the polarisation, it reflects 53% across c and 63% along c, a contrast of 9 points by the unrounded values.", "The absorption of a small sphere of it in water has no strong, clear peak between 0.5 and 5 eV, but rises to 73 μm² per μm³ by 5 eV. The sphere's plasmon needs ε₁ near −3.5 and a small ε₂.", "From 3.89 eV to 4.84 eV, ε₁ is negative for one polarisation and positive for another, and that is the widest of several such stretches. But to count as hyperbolic it has to be larger in size than ε₂ in both, and no such range is 0.05 eV wide. Within that stretch it comes nearest at 4.12 eV, where ε is 0.60 + 7.0i across c and −1.7 + 5.6i along c."]}, "run_times": {"this_property": ["r²SCAN single point with independent-particle optics (12 atoms, 320 k-points, 193 bands, k·p interpolation between the k-points): 2.7 min on 4 vCPUs (AMD EPYC)."]}}